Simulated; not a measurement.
{"formula": "Th4GeAsSe2", "space_group": "P2/m", "property": "plasma frequency and Fermi velocity", "method": {"name": "r²SCAN+rVV10", "program": "The DFT code and BoltzTraP2 26.3.1", "known_error": "In our tests on 28 metals, its plasma frequencies missed the measured ones by 13% in the median and were mostly too high, most of all in the magnets Fe and FeSn, at 1.7 and 2.6 times the measured."}, "notes": ["BoltzTraP2 interpolated the bands from 732 irreducible k-points. The sums over the Fermi surface are at 300 K, without spin–orbit coupling. The plasma frequency is Drude's, unscreened. All electrons are taken to have one mean free path λ, which isn't calculated. Correlations that make electrons heavier are left out."], "structure": {"cell": {"a": 7.296, "b": 4.247, "c": 7.35, "beta": 109.65}, "sites": [["Th", "2m", 0.2419, 0, 0.7487], ["Th", "2n", 0.2413, 0.5, 0.2457], ["Ge", "1a", 0, 0, 0], ["As", "1f", 0, 0.5, 0.5], ["Se", "1e", 0.5, 0.5, 0], ["Se", "1g", 0.5, 0, 0.5]], "relaxed_in": "r²SCAN+rVV10", "starting_structure": "a calculated one from the Alexandria database"}, "values": {"plasma_frequency_eV": 4.75, "rms_fermi_velocity_1e5_m_per_s": 6.26, "resistivity_times_mean_free_path_1e-16_ohm_m2": 14.4, "lowest_plasma_frequency_eV": 4.66, "highest_plasma_frequency_eV": 4.91, "resistivity_times_mean_free_path_along_best_axis_1e-16_ohm_m2": 14.0, "resistivity_times_mean_free_path_along_worst_axis_1e-16_ohm_m2": 14.7}, "ground_state": {"method": "r²SCAN+rVV10", "program": "dft", "energy_above_hull_meV_per_atom": 0, "magnetic_order": "none"}, "notes_on_the_results": {"notes": ["The plasma frequency is 4.91 eV at 7° from [10−1], 4.69 along b and 4.66 at 7° from [101], with a root mean square of 4.75. On their own k-mesh, these sums have 0.59 states per eV and atom at the Fermi level.", "The resistivity times λ is 14.0 × 10⁻¹⁶ Ω m² at 14° from [10−1], 14.4 along b and 14.7 at 14° from [101], with a harmonic mean of 14.4."]}, "run_times": {"this_property": ["r²SCAN+rVV10 single point with band energies, 5 runs (8 atoms, 224 k-points): from 14 s (bands at 104 k-points) to 28 s (bands at 320 k-points) on 16 vCPUs (Intel Xeon), summing to 1.9 min.", "BoltzTraP2, band interpolation and Boltzmann transport, 3 runs (8 atoms, 6 bands): from 6 s (104 irreducible k-points) to 9 s (732 irreducible k-points) on 4 vCPUs (AMD EPYC), summing to 22 s.", "Together these used 31 vCPU-minutes."]}}